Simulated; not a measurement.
{"formula": "Sr(SH)Cl", "space_group": "C2/m", "property": "refractive index and optical absorption", "method": {"name": "r²SCAN+rVV10 by independent particles, moved to HSE06's gap, without excitons, local fields, phonons or spin–orbit coupling", "program": "dft", "known_error": "In our tests on 54 crystals with direct gaps over 1.2 eV, it missed the refractive index measured below the gap by 3% on average, while Abbe numbers were about a quarter too high, and absorption near the edge was often only half the measured."}, "notes": ["Local fields would lower the index and the absorption most for light polarised perpendicular to its layers. In our tests on four layered semiconductors, that index less the one within the layers was 0.2 to 0.6 too high, so a large birefringence may be half the real one, and a small one many times too small or of the wrong sign.", "The remaining notes are on the crystal's structure and ground state.", "The gap in r²SCAN+rVV10 is typically 20 to 30% too narrow, by our tests."], "structure": {"cell": {"a": 11.833, "b": 4.501, "c": 7.897, "beta": 103.2}, "sites": [["Sr", "4i", 0.2279, 0, 0.2342], ["H", "4i", 0.4842, 0, 0.6386], ["S", "4i", 0.3681, 0, 0.6029], ["Cl", "4i", 0.1334, 0, 0.8614]], "relaxed_in": "r²SCAN+rVV10", "starting_structure": "a calculated one, made by putting other elements into a structure from the Materials Project or the Crystallography Open Database and relaxing it with the learned potential PET-OMat"}, "values": {"refractive_index_at_long_wavelengths": 1.72, "electronic_permittivity": 2.97, "refractive_index_at_589_nm": 1.75, "refractive_index_at_589_nm_by_polarisation": {"at 28° from a": 1.74, "along b": 1.75, "at 15° from c": 1.77}, "birefringence_at_long_wavelengths": 0.025, "birefringence_at_589_nm": 0.03, "abbe_number": 33, "onset_of_direct_absorption_at_1_per_μm_eV": 5.27, "onset_above_band_gap_eV": 0.21, "onset_of_direct_absorption_at_10_per_μm_eV": 5.75, "direct_absorption_at_589_nm_per_μm": 0, "efficiency_of_an_ideal_solar_cell_0.5_μm_thick_by_direct_absorption_percent": 0.0}, "ground_state": {"method": "r²SCAN+rVV10", "program": "dft", "energy_above_hull_meV_per_atom": 72, "magnetic_order": "none"}, "notes_on_the_results": {"notes": ["Every transition is moved up by 0.68 eV, which makes the least direct gap 5.12 eV, as in HSE06. The band gap in HSE06 is 5.06 eV, and without phonons nothing is absorbed between the two.", "The transition across r²SCAN+rVV10's least direct gap, at Γ, is allowed: its Kane energy 2|p|²/m is 1.29 eV, as a mean over polarisations.", "Some polarisation reaches 1 per μm at 5.15 eV, and at 5.49 eV all of them do, a spread of 0.34 eV. The first polarisation lies along b and the last nearly perpendicular to the ab plane, 90° apart.", "Up to 12 eV, the mean ε₂, smoothed by 0.1 eV, has peaks of 2.8 at 6.5 eV and 4.9 at 9.3 eV.", "The onsets share the error of HSE06's gap. In our tests on crystals other than halides to which it gave 4 to 6 eV, HSE06 missed 14 measured band gaps by 0.4 eV on average, nearly always too narrow, and 28 edges of absorption by as much, either way."]}, "run_times": {"this_property": ["HSE06 single point with band energies (8 atoms, 30 k-points, bands at 4 k-points): 11 s on 16 vCPUs (Intel Xeon).", "r²SCAN+rVV10 single point with independent-particle optics (8 atoms, 72 k-points, 36-point k-mesh for the optics, 72 bands, k·p interpolation between the k-points): 42 s on 4 vCPUs (Intel Xeon).", "r²SCAN+rVV10 single point with independent-particle optics (8 atoms, 72 k-points, 1 k-point for the optics, 30 empty bands): 23 s on 4 vCPUs (Intel Xeon).", "Together these used 7.3 vCPU-minutes."]}}